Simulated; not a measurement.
{"formula": "Ba5In4Te4S7", "space_group": "Imm2", "property": "Seebeck coefficient against doping and temperature", "of": {"carriers": "holes"}, "method": {"name": "Boltzmann equation at a constant relaxation time, on r²SCAN's bands with spin–orbit coupling and without rVV10", "program": "The DFT code and BoltzTraP2 26.3.1", "known_error": "In our only tests with gaps over 1 eV in r²SCAN, on three oxides and TiCoSb, whose gaps reach 2.2 eV, it fell short of all 14 measured coefficients, typically by a third. Our checks add no k-points between the lines that a note describes, so a value can occasionally be off by several times what they show, above all where many bands cross near an edge, as in a supercell."}, "notes": ["Each mass is that of one parabolic band with as many holes and the same conductivity or Seebeck coefficient.", "While one sign of carrier conducts, the coefficient depends on how the relaxation time changes with energy, and not on its length. The second set of values has scattering in proportion to the density of states, which in doped crystals missed measurements by more, nearly always falling short, and sometimes had the wrong sign.", "The highest power factor is sought among the dopings of 10¹⁷ to 10²¹ per cm³ that give the coefficient the carriers' own sign, and leave the Fermi level within 0.5 eV of the gap.", "Doping only moves the Fermi level in the static crystal's bands, which is crude at 10²¹ per cm³. Phonon drag and polarons are left out, and whether the crystal can be so doped or so heated isn't calculated.", "The remaining notes are on the crystal's structure and ground state.", "The gap in r²SCAN+rVV10 is typically 20 to 30% too narrow, by our tests."], "caution": "Some of these results are doubtful; see the notes after them.", "values": {"net_doping_per_cm3": [1e+18, 1e+19, 1e+20, 1e+21], "seebeck_coefficient_microvolt_per_K": {"300 K": [475, 278, 94, 21], "600 K": [542, 344, 151, 36], "900 K": [585, 387, 193, 57]}, "seebeck_coefficient_with_scattering_by_density_of_states_microvolt_per_K": {"300 K": [458, 261, 77, -17], "600 K": [519, 321, 126, -28], "900 K": [553, 354, 157, -19]}, "seebeck_coefficient_by_axis_microvolt_per_K": {"a": {"300 K": [473, 276, 97, 39], "600 K": [553, 356, 170, 58], "900 K": [610, 413, 224, 79]}, "b": {"300 K": [524, 341, 186, 20], "600 K": [685, 487, 290, null], "900 K": [743, 545, 342, null]}, "c": {"300 K": [476, 279, 92, -2], "600 K": [537, 339, 143, 7], "900 K": [572, 374, 177, 28]}}, "conductivity_over_relaxation_time_1e18_per_ohm_m_s": {"300 K": [0.031, 0.3, 2.7, 13], "600 K": [0.026, 0.26, 2.4, 12], "900 K": [0.022, 0.22, 2.1, 11]}, "conductivity_over_relaxation_time_by_axis_1e18_per_ohm_m_s": {"a": {"300 K": [0.024, 0.23, 2.0, 20], "600 K": [0.021, 0.21, 1.9, 18], "900 K": [0.019, 0.19, 1.9, 16]}, "b": {"300 K": [0.00018, 0.0017, 0.026, 1.9], "600 K": [0.00035, 0.0036, 0.046, 1.6], "900 K": [0.00061, 0.0062, 0.073, null]}, "c": {"300 K": [0.068, 0.68, 6.0, 16], "600 K": [0.058, 0.57, 5.2, 16], "900 K": [0.047, 0.47, 4.2, 16]}}, "undoped_seebeck_coefficient_microvolt_per_K": {"900 K": -562}, "undoped_seebeck_coefficient_with_scattering_by_density_of_states_microvolt_per_K": {"900 K": -810}, "undoped_seebeck_coefficient_by_axis_microvolt_per_K": {"a": {"900 K": -835}, "b": {"900 K": -948}, "c": {"900 K": 177}}, "undoped_conductivity_over_relaxation_time_1e18_per_ohm_m_s": {"900 K": 0.00018}, "undoped_conductivity_over_relaxation_time_by_axis_1e18_per_ohm_m_s": {"a": {"900 K": 0.00032}, "b": {"900 K": 6.6e-05}, "c": {"900 K": 0.00015}}, "undoped_carriers_of_each_sign_per_cm3": {"900 K": 1800000000000000.0}, "fermi_level_below_the_valence_band_top_eV": {"300 K": [-0.09, -0.03, 0.07, 0.38], "600 K": [-0.22, -0.1, 0.05, 0.36], "900 K": [-0.38, -0.2, 0.01, 0.33]}, "conductivity_mass_in_electron_masses": {"300 K": [0.92, 0.93, 1.0, 2.2], "600 K": [1.1, 1.1, 1.2, 2.4], "900 K": [1.3, 1.3, 1.4, 2.6]}, "seebeck_mass_in_electron_masses": {"300 K": [0.87, 0.85, 0.72, 0.69], "600 K": [0.73, 0.72, 0.67, 0.6], "900 K": [0.68, 0.67, 0.65, 0.64]}, "highest_power_factor_over_relaxation_time_1e10_W_per_m_K2_s": {"300 K": 3.1, "600 K": 5.6, "900 K": 7.7}, "doping_at_that_power_factor_per_cm3": {"300 K": 4e+19, "600 K": 7e+19, "900 K": 1e+20}, "seebeck_coefficient_at_that_power_factor_microvolt_per_K": {"300 K": 169, "600 K": 176, "900 K": 175}, "gap_of_these_bands_eV": 1.61}, "structure": {"cell": {"a": 4.391, "b": 39.104, "c": 7.361}, "sites": [["Ba", "2a", 0, 0, 0], ["Ba", "4d", 0, 0.1134, 0.1506], ["Ba", "4d", 0, 0.1846, 0.6505], ["In", "4d", 0, 0.302, 0.6298], ["In", "4d", 0, 0.4458, 0.0092], ["Te", "4d", 0, 0.0893, 0.6524], ["Te", "4d", 0, 0.2407, 0.0633], ["S", "2b", 0, 0.5, 0.1831], ["S", "4d", 0, 0.3418, 0.8835], ["S", "4d", 0, 0.3474, 0.3977], ["S", "4d", 0, 0.4476, 0.6744]], "relaxed_in": "r²SCAN+rVV10", "starting_structure": "a measured one from the Crystallography Open Database"}, "ground_state": {"method": "r²SCAN+rVV10", "program": "dft", "energy_above_hull_meV_per_atom": 1, "magnetic_order": "none"}, "notes_on_the_results": {"notes": ["The bands have a gap of 1.61 eV, against a gap of 1.68 eV without spin–orbit coupling.", "The sums count the calculated bands' states within 1.2 eV of the band edges, with BoltzTraP2's limit on the Fermi function's argument (fd._FD_XMAX) set to 60. For the second set, our script finds the mean squared velocity at each energy in bins of 0.005 meV, on up to eight randomly shifted k-meshes.", "BoltzTraP2 interpolated the bands from 295 k-points that symmetry leaves distinct, and misses further points near the edges by about 1 meV. The crystal's lattice planes lie up to 19.6 Å apart, so each k-point near a band edge was put on a line of 16 across the zone, at right angles to those planes. As a check, the sums were repeated with lines of half as many, and with a Fourier series that is smoother from one line to the next, each time with other random shifts. That changes the given tables of Seebeck coefficients and conductivities by 4% or less, with a coefficient's size taken as at least 86 μV/K and at most 500. Any that it changes by over 5%, or doesn't give, is null, as is an axis's coefficient wherever its conductivity is. So is any mass or power factor that rests on one, or itself changes by over 10%, or whose best doping isn't settled.", "The undoped values hang on the gap, and the coefficient above all on the assumption that electrons and holes have the same relaxation time. At 900 K they hold only for a perfect crystal, since a real one's defects can outnumber so few carriers. At 300 and 600 K so few carriers cross the gap that they aren't given.", "The values without an axis are for grains of all orientations side by side. It can conduct under 5% as well along b as it does at best, so the coefficient there is of little use."]}, "run_times": {"this_property": ["r²SCAN single point (20 atoms, 36 k-points): 30 s on 4 vCPUs (AMD EPYC).", "r²SCAN single point (20 atoms, 80 k-points): 15 s on 16 vCPUs (AMD EPYC).", "r²SCAN single point with band energies (20 atoms, 36 k-points, bands at 38 k-points): 33 s on 16 vCPUs (AMD EPYC).", "r²SCAN single point with band energies (20 atoms, 36 k-points, bands at 8 k-points): 46 s on 4 vCPUs (AMD EPYC).", "r²SCAN+SOC single point with band energies, 3 runs (20 atoms, 36 k-points): from 62 s (bands at 21 k-points) to 2.4 min (bands at 62 k-points) on 16 vCPUs (AMD EPYC), summing to 4.9 min.", "r²SCAN+SOC single point with band energies, 2 runs (20 atoms, 36 k-points): 3.9 min (bands at 108 k-points) and 5.4 min (bands at 107 k-points) on 16 vCPUs (Intel Xeon).", "BoltzTraP2, band interpolation and Boltzmann transport, 3 runs (20 atoms, 28 bands): from 17 s (160 irreducible k-points) to 47 s (295 irreducible k-points) on 4 vCPUs (AMD EPYC), summing to 1.7 min.", "Together these used 4.2 vCPU-hours."]}}